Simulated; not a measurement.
{"formula": "Rb3Sr2NpS6", "space_group": "C2/m", "property": "refractive index and optical absorption", "method": {"name": "r²SCAN+rVV10 by independent particles, moved to HSE06's gap, without excitons, local fields, phonons or spin–orbit coupling", "program": "dft", "known_error": "We have no test on magnets, and in our tests on 54 other crystals with direct gaps over 1.2 eV, it missed the refractive index measured below the gap by 3% on average."}, "notes": ["Spin–orbit coupling, which is left out, splits a partly filled f shell, and may change the gap and this spectrum markedly.", "The onsets share the error of HSE06's gap. We have no test on such magnets, and in our tests on four magnetic dioxides of actinides HSE06 missed the measured gap by 0.3 eV on average.", "The remaining notes are on the crystal's structure and ground state.", "A partly filled 5f shell has several states in r²SCAN, and a calculation can end in one that is up to 0.1 eV per atom above the lowest, with another gap and another ranking of the magnetic orders.", "The ground state's moments on neptunium are the spins alone, without the orbital moments that spin–orbit coupling brings. The real moments on neptunium, and their order, may be quite different, or they may vanish.", "r²SCAN puts the filled 5f levels of neptunium too high and the empty ones too low, so the real gap may be much wider than r²SCAN's.", "r²SCAN+rVV10 can choose the wrong magnetic order, or give one to a crystal that really has none."], "caution": "Some of these results are doubtful; see the notes after them.", "structure": {"cell": {"a": 7.321, "b": 12.663, "c": 7.97, "beta": 107.83}, "sites": [["Rb", "2a", 0, 0, 0], ["Rb", "4g", 0, 0.3262, 0], ["Sr", "4h", 0, 0.1662, 0.5], ["Np", "2d", 0, 0.5, 0.5], ["S", "4i", 0.2704, 0, 0.7005], ["S", "8j", 0.2157, 0.3506, 0.6985]], "relaxed_in": "r²SCAN+rVV10", "starting_structure": "a calculated one from the Alexandria database"}, "values": {"refractive_index_at_long_wavelengths": 2.1, "electronic_permittivity": 4.42, "refractive_index_at_589_nm": 2.26, "refractive_index_at_589_nm_by_polarisation": {"perpendicular to the ab plane": 2.18, "at 43° from a": 2.29, "at 42° from b": 2.32}, "birefringence_at_long_wavelengths": 0.077, "birefringence_at_589_nm": 0.137, "abbe_number": null, "onset_of_direct_absorption_at_1_per_μm_eV": 2.59, "onset_above_band_gap_eV": 0.61, "onset_of_direct_absorption_at_10_per_μm_eV": 2.88, "direct_absorption_at_589_nm_per_μm": 0.11, "efficiency_of_an_ideal_solar_cell_0.5_μm_thick_by_direct_absorption_percent": 10.7}, "ground_state": {"method": "r²SCAN+rVV10", "program": "dft", "energy_above_hull_meV_per_atom": 12, "magnetic_order": "antiferromagnetic"}, "notes_on_the_results": {"notes": ["Every transition is moved up by 1.19 eV, which makes the least direct gap 2.02 eV, as in HSE06. The band gap in HSE06 is 1.98 eV, and without phonons nothing is absorbed between the two.", "The transition across r²SCAN+rVV10's least direct gap is forbidden or nearly so: its Kane energy 2|p|²/m is under 0.01 eV. No transition at that point up to 3.0 eV higher has a mean Kane energy of 1 eV.", "Direct absorption that is under 1 per μm, but can still matter in a thick piece, begins at the least direct gap of 2.02 eV.", "Some polarisation reaches 1 per μm at 2.17 eV, but from 2.21 to 2.43 eV none does, and only at 2.67 eV do they all. The first polarisation lies at 31° from b and the last at 50° from b, 34° apart. In between, the strongest absorption falls back to 0.09 per μm, at 2.30 eV.", "Up to 9 eV, the mean ε₂, smoothed by 0.1 eV, has peaks of 2.5 at 3.0 eV, 4.4 at 4.4 eV and 4.0 at 6.3 eV.", "Light of 589 nm lies above the direct gap, so the index there is the real part of a complex one, which we haven't tested and which can change fast with the wavelength. The mean index rises by 0.2016 from 656 to 486 nm, for an Abbe number of 6.3, which doesn't count, since the crystal absorbs at or near those wavelengths.", "Sunlight (AM1.5G) offers 15.1 mA/cm² above the band gap of 1.98 eV, of which a film 500 nm thick on a mirror, with no reflection at its front, absorbs 7.0. With only the radiative loss of a perfect absorber with that gap, a film's efficiency would be 10.7%. That is as uncertain as the absorption near the edge.", "The shift exceeds the gap that it corrects, so the strength of the absorption near the edge is uncertain. Where that absorption is strong, the index is uncertain too, even at long wavelengths. In a magnet one shift for all transitions is crude, and those within an ion's own shell, which colour many such crystals, are missing. With Np, spin–orbit coupling could lower the edge by anything from almost nothing to about 1.2 eV, and no value from this spectrum is corrected for that. If p, d or f levels of Np form a band edge, spin–orbit coupling mixes them, which can brighten a weak or forbidden transition, though not one that parity forbids, and can shrink the spread between polarisations. r²SCAN+rVV10 misplaces the f levels of Np, so the transitions from or to them are unreliable.", "A weaker band lies below the main absorption, and the onset at 1 per μm may be either's."]}, "run_times": {"this_property": ["HSE06 single point with band energies, 2 runs (24 atoms, 18 k-points, bands at 6 k-points, spin-polarised): 17 to 29 min each on 32 vCPUs.", "PBEsol+U single point, 2 runs (24 atoms, 4 k-points, spin-polarised): 15 to 39 s each on 4 vCPUs (AMD EPYC).", "PBEsol+U single point (24 atoms, 4 k-points, spin-polarised): 1.9 min on 16 vCPUs (AMD EPYC).", "PBEsol+U search for the lowest filling of the orbitals (24 atoms, 4 k-points, spin-polarised, light settings): 3.7 min on 4 vCPUs (AMD EPYC).", "HSE06 single point with band energies, with its SCF unconverged (24 atoms, 18 k-points, bands at 6 k-points, spin-polarised): 3.7 min on 32 vCPUs (AMD EPYC).", "r²SCAN+rVV10 single point with independent-particle optics, 2 runs (24 atoms, 72 k-points, spin-polarised): 3.7 min (1 k-point for the optics, 82 empty bands) and 86 min (168 empty bands, k·p interpolation between the k-points) on 16 vCPUs (AMD EPYC).", "Together these used 51 vCPU-hours."]}}